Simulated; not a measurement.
{"formula": "Ni3SiP", "space_group": "Pmc2_1", "property": "electric field gradients and quadrupole couplings", "method": {"name": "r²SCAN", "program": "our DFT code", "known_error": "In our tests on 74 crystals, 83 quadrupole couplings of various elements lay typically 10% from the measured ones, and within 25% four times in five, though small ones can be far off."}, "notes": ["The gradients are for atoms at rest. Vzz is the tensor's principal value of largest size. A coupling is the size of eQVzz/h, for the isotope's tabulated quadrupole moment Q (Stone, IAEA, INDC(NDS)-0833, 2021). A site's number counts its element's sites in the structure's order."], "caution": "Some of these results are doubtful; see the notes after them.", "structure": {"cell": {"a": 3.673, "b": 6.583, "c": 5.187}, "sites": [["Ni", "2a", 0, 0.0728, 0], ["Ni", "2a", 0, 0.3077, 0.391], ["Ni", "2b", 0.5, 0.2021, 0.6994], ["Si", "2b", 0.5, 0.1399, 0.2584], ["P", "2a", 0, 0.3719, 0.7981]], "relaxed_in": "r²SCAN", "starting_structure": "a calculated one from the Alexandria database"}, "values": {"sites": {"Ni1": {"Vzz_1e21_V_per_m2": -2.43, "asymmetry": 0.28, "Vzz_axis": "at 79° to its shortest bond (to P)", "isotope": "61Ni", "quadrupole_coupling_size_MHz": 9.52, "highest_NQR_line_MHz": 4.82}, "Ni2": {"Vzz_1e21_V_per_m2": -4.07, "asymmetry": 0.22, "Vzz_axis": "towards a neighbouring P", "isotope": "61Ni", "quadrupole_coupling_size_MHz": 16.0, "highest_NQR_line_MHz": 8.04}, "Ni3": {"Vzz_1e21_V_per_m2": -2.31, "asymmetry": 0.62, "Vzz_axis": "along a", "isotope": "61Ni", "quadrupole_coupling_size_MHz": 9.04, "highest_NQR_line_MHz": 4.8}, "Si": {"Vzz_1e21_V_per_m2": 5.06, "asymmetry": 0.41}, "P": {"Vzz_1e21_V_per_m2": -4.49, "asymmetry": 0.98}}}, "ground_state": {"method": "r²SCAN", "program": "our DFT code", "energy_above_hull_meV_per_atom": 90, "magnetic_order": "none"}, "notes_on_the_results": {"notes": ["By Löwdin's projections, Ni1's d orbitals hold 8.88 electrons, and dxy + dx²−y² − (dxz + dyz)/2 − dz² is −0.05, with z along the axis of Vzz; Ni2's d orbitals hold 8.87 electrons, and dxy + dx²−y² − (dxz + dyz)/2 − dz² is −0.04, with z along the axis of Vzz; Ni3's d orbitals hold 8.88 electrons, and dxy + dx²−y² − (dxz + dyz)/2 − dz² is +0.04, with z along the axis of Vzz. These counts move charge from anions to cations, so they compare only between sites with like neighbours, and to about 0.03 electron. A positive imbalance makes Vzz more positive, but uneven p orbitals, which aren't counted, often outweigh it.", "The gradient at Ni1, Ni2 and Ni3 is less sure than the known error says. In our repeats of gradients over 0.3 × 10²¹ V/m² that passed our other checks, our DFT code's and VASP's sizes differed by over a quarter at 17 of 48 sites of Ni and 12 of 44 of Ir, against 4% of all others.", "At Si and P, a coarser mesh of k-points may change the gradient by up to a quarter, or by 0.04 × 10²¹ V/m² where it is small.", "Where the asymmetry is near 1, Vzz's sign and axis say little."]}, "run_times": {"this_property": ["Our DFT code, r²SCAN single point with electric field gradients, 2 runs (10 atoms): 25 s (1,456 k-points) and 59 s (3,168 k-points) on 16 vCPUs.", "Our DFT code, r²SCAN single point (10 atoms, 700 k-points): 2.2 min on 4 vCPUs (Intel Xeon).", "Together these used 31 vCPU-minutes."]}}